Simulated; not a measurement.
{"material": "amorphous SiO₂/largely crystalline HfO₂ with an oxide layer of 75% C and 25% Al", "family": "dipole layers between amorphous silica and largely crystalline hafnia", "design": {"dopant": "C", "codopant": "Al", "share": 25}, "added_cations_1e14_per_cm2": {"Al": 1.81, "C": 5.44}, "method": "Learned potentials made this structure. NEP89 quenched the two films, and PET-MAD relaxed them, and then, with every mass set to 25 u, melted the middle of the stack at 5000 K, held it at 3200 K for 4.5 ps, cooled it to 1400 K in 9 ps and then to 100 K, and relaxed it. r²SCAN at 500 eV (PAW, Γ point, dipole correction) then relaxed it for up to 12 steps, towards 0.12 eV/Å. Atoms tagged 0 stayed where the potentials put them, and those tagged 2 moved as one body. The undoped stacks' and crystalline oxides' values were calculated beforehand in the DFT code, with the same PAW files. A threshold shift is the vacuum step of a blank, which is the same stack with a layer of HfO₂, less this stack's. In trials with C alone, no chain of bonds joined the silica to the hafnia in 12 of 16 cells. The shift of such a cell is that of two separate faces with the oxide between them, and not of a bonded gate stack. About half of the carbon was free CO₂.", "check_against_measurements": "This method missed its check: for six elements, differences between mean shifts were 0.32 V off, where 0.25 was allowed and predicting no change gives 0.44. That supports a large change's direction, and not its size. The other quantities are unchecked. Measured with Al alone, in other stacks: +40 mV for each 10¹⁴/cm² (Suarez-Segovia et al., IEEE Electron Device Letters), and +0.12 V for 0.56 nm of its oxide (Zheng et al., IEEE Transactions on Electron Devices, 2022). No measured shift was compared for C.", "limits": "There is no silicon channel, gate metal or fixed charge, and the layer was put at the interface by hand. The potentials have no explicit long-range electrostatics. PET-MAD's energies favour large dipoles more than r²SCAN's do, so it probably exaggerates differences between layers. The slab's free faces can set its gap. The melt's height is fixed by an assumed volume for each oxide, which the added thickness mostly repeats.", "note": "This is one small glass. Its step scatters from glass to glass by 0.6 to 1.2 V, depending on the layer, so only the mean of many is a prediction. A state's shares are as the DFT code divides it among the atoms, and another division would give other shares.", "zero_of_the_shifts": "The blank only adds HfO₂ to HfO₂, which should shift nothing, yet its vacuum step lies 0.26 ± 0.05 V from that of the stack with no layer, for an unknown cause. So the zero of these shifts is unsure by about that much, and those from the blank were mostly more negative than the measured ones.", "threshold_shift_of_all_cells_V": {"mean": -0.354, "standard_error": 0.119, "cells": 121, "mean_from_the_stack_with_no_layer": -0.088}, "r2SCAN": {"vacuum_step_hafnia_less_silica_eV": -1.634, "slab_gap_eV": 4.021, "highest_filled_state_shares": {"Si": 0.0, "O": 0.94, "Hf": 0.05, "C": 0.0, "Al": 0.0}, "lowest_empty_state_shares": {"Si": 0.0, "O": 0.39, "Hf": 0.6, "C": 0.0, "Al": 0.0}, "threshold_shift_V": 0.241, "largest_force_left_eV_per_angstrom": 1.284, "dopants": {"Al": {"effective_coordination_number": 3.92, "oxygen_bond_angstrom": 1.75, "share_of_its_oxygens_on_Si": 0.25, "share_of_its_oxygens_on_Hf": 0.62}, "C": {"effective_coordination_number": 2.16, "oxygen_bond_angstrom": 1.178, "share_of_its_oxygens_on_Si": 0.0, "share_of_its_oxygens_on_Hf": 0.31}}, "Si_O_Si_bridges": 47, "oxygens_on_one_Si": 2, "O_O_bonds": 0}, "structure_from_the_learned_potentials": {"cell_angstrom": [10.5, 10.5, 30.0], "elements": "Si O O O O O O O O O Si Si O Si O O O O O Si O O Si Si Si O O Si O O O O O Si Si Si Si O O O Si O Si O O Si O Si O O O O O O O Si Si O O Si O Si Si O O Si O O O O O Si Hf Hf O Hf Hf O O O Hf O Hf O O O O O O O O O O O Hf Hf O O O O O O O O O O O Hf O O O Hf O Hf Hf O Hf O O Hf O Hf Hf O O Hf O O Hf O O Hf Hf O Hf O O O Hf O Hf O O Hf C O O O O C O O O Al O O O O C C C O O Al O C O", "tags": "01001000000011111010000110011010001111010101011010101011001001100001111011121212221222222221112211222112122112121211121212221112211121211112122111111111111111111111111", "positions_angstrom": [[1.001, 0.464, 6.319], [0.807, 9.074, 9.949], [0.733, 9.462, 5.692], [10.414, 1.648, 5.978], [2.905, 8.485, 11.628], [9.079, 9.995, 8.656], [3.467, 5.588, 7.531], [7.79, 6.24, 5.331], [2.524, 7.428, 5.706], [0.857, 7.606, 7.644], [3.625, 1.691, 6.783], [9.263, 5.832, 5.914], [8.492, 2.349, 13.038], [4.198, 9.429, 11.578], [6.076, 1.913, 12.436], [7.066, 4.29, 12.048], [7.465, 6.784, 11.634], [1.061, 4.887, 7.881], [1.091, 10.161, 12.26], [0.24, 6.236, 8.274], [2.949, 3.075, 7.27], [9.174, 3.035, 8.011], [0.988, 7.881, 6.042], [8.011, 5.322, 11.252], [2.501, 3.601, 11.146], [4.939, 6.402, 5.383], [7.831, 2.153, 5.953], [0.79, 1.19, 11.715], [0.265, 6.284, 9.857], [4.55, 7.909, 7.463], [4.815, 1.809, 10.183], [6.599, 3.22, 8.011], [0.977, 0.293, 7.925], [2.572, 4.368, 8.144], [7.408, 2.692, 11.95], [0.063, 10.341, 9.219], [0.426, 5.922, 11.424], [7.452, 9.091, 10.517], [10.41, 6.859, 5.321], [5.452, 8.532, 12.118], [3.802, 6.824, 6.498], [7.785, 2.447, 10.349], [9.294, 2.764, 6.387], [8.017, 4.884, 9.672], [5.089, 1.95, 6.115], [6.487, 7.896, 11.038], [2.941, 4.156, 9.688], [7.906, 3.385, 8.988], [1.872, 2.125, 10.906], [3.947, 0.714, 8.016], [4.006, 0.392, 12.291], [9.305, 6.053, 7.538], [10.305, 0.913, 10.422], [6.349, 5.993, 7.493], [1.578, 4.812, 11.742], [4.614, 1.843, 11.794], [7.565, 9.588, 8.987], [6.233, 4.165, 5.556], [0.662, 7.4, 12.085], [6.339, 5.727, 5.886], [6.504, 0.295, 8.761], [4.972, 0.532, 9.215], [1.319, 8.767, 11.464], [2.498, 0.951, 5.871], [7.126, 8.416, 7.968], [6.422, 2.822, 6.424], [9.533, 4.225, 5.662], [9.519, 5.26, 11.848], [5.7, 7.193, 9.794], [3.774, 3.213, 12.109], [4.507, 9.713, 10.014], [5.906, 7.376, 8.198], [1.704, 10.255, 20.257], [5.404, 5.252, 20.323], [1.121, 3.04, 18.282], [8.827, 7.055, 24.25], [5.314, 8.519, 20.524], [1.823, 8.31, 22.666], [3.772, 9.843, 21.086], [1.827, 0.335, 22.86], [3.576, 9.722, 23.149], [5.326, 8.31, 22.668], [5.02, 3.659, 17.532], [0.079, 5.906, 24.673], [3.576, 3.099, 24.621], [8.826, 5.583, 22.864], [0.076, 8.345, 24.622], [5.324, 3.059, 22.664], [7.072, 3.098, 24.62], [7.076, 8.348, 24.625], [3.577, 0.658, 24.674], [4.475, 10.137, 15.804], [4.119, 6.9, 20.6], [6.772, 7.024, 20.394], [3.576, 4.47, 23.149], [0.076, 9.72, 23.152], [2.939, 1.64, 20.442], [1.924, 5.336, 19.327], [0.077, 3.097, 24.618], [7.075, 0.658, 24.679], [1.827, 3.06, 22.664], [7.302, 1.691, 20.52], [10.379, 6.88, 20.611], [3.577, 5.908, 24.676], [7.162, 10.034, 16.946], [8.825, 8.31, 22.668], [5.328, 0.334, 22.86], [8.433, 3.031, 17.013], [10.132, 9.045, 14.858], [5.325, 5.584, 22.861], [8.851, 3.962, 18.718], [7.076, 9.72, 23.154], [2.102, 8.403, 19.604], [1.828, 7.055, 24.248], [4.962, 1.474, 20.65], [5.469, 5.363, 18.354], [8.783, 3.168, 20.513], [8.825, 0.334, 22.865], [7.136, 9.507, 21.059], [5.327, 1.805, 24.248], [7.125, 4.39, 21.049], [8.826, 1.806, 24.249], [5.326, 7.055, 24.25], [7.074, 5.909, 24.674], [1.244, 0.202, 18.436], [7.59, 0.154, 19.241], [5.55, 0.019, 19.348], [0.077, 0.658, 24.675], [1.827, 1.807, 24.247], [3.537, 4.38, 21.089], [0.004, 9.607, 21.091], [1.841, 6.882, 20.693], [7.075, 4.471, 23.149], [8.608, 8.986, 18.99], [0.077, 4.471, 23.148], [0.058, 4.255, 21.101], [3.267, 4.194, 16.754], [8.947, 1.356, 18.239], [8.735, 7.925, 20.615], [1.829, 5.585, 22.858], [1.75, 3.356, 20.464], [3.572, 8.349, 24.619], [8.825, 3.059, 22.666], [1.608, 4.743, 17.487], [7.526, 8.988, 16.557], [0.28, 5.575, 16.192], [5.056, 3.034, 19.43], [6.549, 2.62, 16.876], [6.165, 6.544, 14.239], [5.883, 5.544, 14.726], [7.826, 7.956, 16.164], [8.71, 4.817, 15.879], [0.134, 1.869, 20.316], [0.186, 1.527, 18.555], [0.569, 2.002, 13.056], [1.931, 9.073, 15.141], [3.89, 1.5, 17.045], [5.579, 4.543, 15.239], [4.187, 0.564, 16.417], [0.782, 9.067, 14.992], [3.941, 7.626, 17.594], [10.298, 4.438, 14.351], [9.689, 2.245, 15.733], [9.844, 2.665, 14.045], [3.115, 7.065, 17.024], [9.907, 4.947, 15.441], [4.785, 8.219, 18.131]]}, "structure_after_r2SCAN": {"cell_angstrom": [10.5, 10.5, 30.0], "elements": "Si O O O O O O O O O Si Si O Si O O O O O Si O O Si Si Si O O Si O O O O O Si Si Si Si O O O Si O Si O O Si O Si O O O O O O O Si Si O O Si O Si Si O O Si O O O O O Si Hf Hf O Hf Hf O O O Hf O Hf O O O O O O O O O O O Hf Hf O O O O O O O O O O O Hf O O O Hf O Hf Hf O Hf O O Hf O Hf Hf O O Hf O O Hf O O Hf Hf O Hf O O O Hf O Hf O O Hf C O O O O C O O O Al O O O O C C C O O Al O C O", "tags": "01001000000011111010000110011010001111010101011010101011001001100001111011121212221222222221112211222112122112121211121212221112211121211112122111111111111111111111111", "positions_angstrom": [[1.001, 0.464, 6.319], [0.806, 9.11, 9.962], [0.733, 9.462, 5.692], [10.414, 1.648, 5.978], [2.893, 8.523, 11.632], [9.079, 9.995, 8.656], [3.467, 5.588, 7.531], [7.79, 6.24, 5.331], [2.524, 7.428, 5.706], [0.857, 7.606, 7.644], [3.625, 1.691, 6.783], [9.263, 5.832, 5.914], [8.447, 1.858, 12.927], [4.204, 9.437, 11.574], [6.031, 1.913, 12.416], [7.279, 4.133, 12.17], [7.347, 6.682, 11.705], [1.061, 4.887, 7.881], [1.068, 10.225, 12.26], [0.24, 6.236, 8.274], [2.949, 3.075, 7.27], [9.174, 3.035, 8.011], [0.988, 7.881, 6.042], [8.033, 5.274, 11.319], [2.5, 3.646, 11.138], [4.939, 6.402, 5.383], [7.831, 2.153, 5.953], [0.779, 1.242, 11.673], [0.287, 6.328, 9.854], [4.55, 7.909, 7.463], [4.788, 1.812, 10.174], [6.599, 3.22, 8.011], [0.977, 0.293, 7.925], [2.572, 4.368, 8.144], [7.435, 2.532, 11.914], [0.059, 10.354, 9.207], [0.45, 5.985, 11.418], [7.47, 9.022, 10.505], [10.41, 6.859, 5.321], [5.453, 8.542, 12.116], [3.802, 6.824, 6.498], [7.773, 2.389, 10.304], [9.294, 2.764, 6.387], [8.003, 4.852, 9.732], [5.089, 1.95, 6.115], [6.476, 7.853, 11.047], [2.958, 4.188, 9.688], [7.906, 3.385, 8.988], [1.87, 2.173, 10.879], [3.947, 0.714, 8.016], [3.978, 0.399, 12.287], [9.305, 6.053, 7.538], [10.308, 0.954, 10.384], [6.349, 5.993, 7.493], [1.602, 4.869, 11.749], [4.577, 1.847, 11.775], [7.565, 9.588, 8.987], [6.233, 4.165, 5.556], [0.654, 7.458, 12.1], [6.339, 5.727, 5.886], [6.504, 0.295, 8.761], [4.971, 0.533, 9.208], [1.314, 8.82, 11.477], [2.498, 0.951, 5.871], [7.126, 8.416, 7.968], [6.422, 2.822, 6.424], [9.533, 4.225, 5.662], [9.556, 5.334, 11.848], [5.688, 7.183, 9.791], [3.756, 3.227, 12.113], [4.515, 9.719, 10.017], [5.906, 7.376, 8.198], [0.898, 8.876, 19.781], [4.6, 4.018, 19.845], [0.43, 1.62, 17.966], [8.009, 5.74, 23.767], [4.506, 7.243, 20.023], [1.006, 6.994, 22.183], [2.966, 8.519, 20.592], [1.009, -0.98, 22.378], [2.758, 8.406, 22.667], [4.508, 6.994, 22.185], [4.209, 2.483, 16.963], [-0.738, 4.59, 24.191], [2.758, 1.784, 24.138], [8.009, 4.268, 22.381], [-0.742, 7.03, 24.14], [4.507, 1.744, 22.182], [6.254, 1.782, 24.137], [6.258, 7.033, 24.142], [2.76, -0.657, 24.191], [3.779, 8.769, 15.058], [3.31, 5.616, 20.133], [5.968, 5.758, 19.901], [2.759, 3.155, 22.667], [-0.742, 8.405, 22.669], [2.114, 0.309, 19.983], [1.077, 3.962, 18.779], [-0.741, 1.782, 24.136], [6.258, -0.657, 24.196], [1.009, 1.745, 22.182], [6.508, 0.431, 19.98], [9.552, 5.592, 20.128], [2.759, 4.593, 24.194], [6.334, 8.839, 16.386], [8.008, 6.995, 22.185], [4.51, -0.981, 22.377], [7.75, 2.049, 16.594], [9.126, 9.052, 14.894], [4.507, 4.269, 22.378], [8.017, 2.811, 18.317], [6.258, 8.405, 22.671], [1.278, 7.039, 19.124], [1.01, 5.74, 23.765], [4.132, 0.22, 20.105], [4.589, 4.137, 17.886], [7.986, 1.891, 20.078], [8.008, -0.982, 22.382], [6.321, 8.253, 20.556], [4.509, 0.49, 23.765], [6.277, 3.09, 20.578], [8.008, 0.491, 23.767], [4.508, 5.74, 23.767], [6.257, 4.594, 24.191], [0.363, -1.145, 17.997], [6.772, -1.068, 18.688], [4.75, -1.239, 18.824], [-0.741, -0.657, 24.192], [1.01, 0.492, 23.765], [2.732, 3.074, 20.586], [-0.827, 8.287, 20.599], [1.013, 5.476, 20.157], [6.257, 3.156, 22.666], [7.813, 7.794, 18.475], [-0.74, 3.156, 22.666], [-0.729, 2.967, 20.626], [2.386, 2.912, 16.262], [8.143, 0.185, 17.587], [7.952, 6.699, 20.1], [1.011, 4.27, 22.375], [0.96, 2.049, 19.968], [2.754, 7.034, 24.137], [8.008, 1.744, 22.183], [0.654, 3.288, 16.952], [6.762, 7.844, 15.935], [-0.731, 4.779, 16.404], [4.208, 1.686, 18.801], [5.87, 1.687, 16.269], [4.832, 5.74, 13.689], [4.755, 4.76, 14.272], [7.128, 6.876, 15.448], [7.819, 3.983, 15.666], [-0.839, 0.57, 19.85], [-0.656, 0.211, 18.117], [0.538, 2.11, 12.984], [0.918, 8.742, 15.099], [3.341, 0.257, 16.165], [4.672, 3.786, 14.885], [3.563, -0.739, 15.602], [-0.227, 8.89, 15.002], [3.045, 6.389, 17.156], [9.558, 4.189, 14.294], [9.683, 1.968, 15.697], [9.677, 2.418, 13.958], [2.24, 5.842, 16.54], [9.021, 4.359, 15.449], [3.906, 6.973, 17.698]]}, "run_times": ["melt and quench of 2 cells with the learned potential PET-MAD, 64 runs (167 atoms): 2,160 to 5,905 s each on 4 vCPUs (AMD EPYC, Intel Xeon).", "r²SCAN relaxation, 125 runs (167 atoms): 148 to 845 s each on 16 vCPUs (AMD EPYC, Intel Xeon).", "HSE06 single point, 4 runs (167 atoms): 375 to 515 s each on 16 vCPUs (AMD EPYC)."]}